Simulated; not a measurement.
{"formula": "Sr2ErReO6", "space_group": "Fm-3m", "property": "magnetic ordering temperature, exchange couplings and magnons", "method": {"name": "r²SCAN linear response, with a classical Monte Carlo", "program": "Our DFT code and UppASD 6.0.2"}, "notes": ["These values belong to the calculated collinear order, which may well not be the real one, and another order would have others.", "The spins are turned slightly, with all the electrons free to relax, and the energy is mapped on E = −Σ J e·e over pairs of unit vectors, so a positive J favours parallel spins.", "The model leaves out anisotropy, which can hold a collinear order against a small gain.", "The Curie–Weiss temperature is much rougher than an ordering temperature, and can have the wrong sign where couplings compete.", "A coupling's neighbours are the number of such pairs that an atom of its first site has, on average.", "The values leave out spin–orbit coupling.", "The remaining notes are on the crystal's structure and ground state.", "Er is calculated as trivalent, with its 4f electrons held in the core, so their moment and levels are left out. Its PAW file is pslibrary's, regenerated with an added f projector that was set by agreement with VASP.", "Without a U, r²SCAN can turn an insulating oxide or halide with moments into a metal.", "The ground state's values with spin–orbit coupling are our DFT code's without it, plus the changes that VASP finds in r²SCAN, since our DFT code can't add it with our PAW files that hold 4f electrons in the core.", "The magnetic orders were compared without spin–orbit coupling, which is strong on Re, and can change which is lowest.", "r²SCAN can give a metal moments that are too large, or that the real one lacks, and can choose the wrong order."], "caution": "Some of these results are doubtful; see the notes after them.", "values": {"curie_temperature_without_4f_moments_K": null, "mean_field_temperature_without_4f_moments_K": null, "curie_weiss_temperature_without_4f_moments_K": 187, "model_keeps_the_order": false, "magnon_bandwidth_meV": null, "mean_spins_with_what_they_induce_μB": {"Re": 2.0}, "chief_couplings": [{"pair": "Re–Re", "distance_Å": 5.82, "neighbours": 12, "J_meV": 9.5}, {"pair": "Re–Re", "distance_Å": 8.23, "neighbours": 6, "J_meV": -10.1}, {"pair": "Re–Re", "distance_Å": 11.63, "neighbours": 12, "J_meV": -0.46}]}, "structure": {"cell": {"a": 8.225}, "sites": [["Sr", "8c", 0.25, 0.25, 0.25], ["Er", "4a", 0, 0, 0], ["Re", "4b", 0.5, 0.5, 0.5], ["O", "24e", 0.2632, 0, 0]], "relaxed_in": "r²SCAN", "starting_structure": "a calculated one from the Materials Project"}, "ground_state": {"method": "r²SCAN", "program": "our DFT code", "energy_above_hull_meV_per_atom": 44, "magnetic_order_without_4f_moments": "ferromagnetic", "kind_of_order_is_decided_in_this_method": false}, "notes_on_the_results": {"notes": ["An oxide or a halide without a gap is often a false metal, whose couplings can be far from the real crystal's.", "In this calculation it is a metal. The 4f spins of Er are left out, since those electrons are held in the core. So these results are for the other spins alone. In the real crystal the 4f spins couple to those, which can change the order, its temperature and its magnons, most where the other spins' own couplings are weak.", "All of one atom's couplings add up to: Re +48.4 meV. The model fades them out between 12 and 24 Å, and each sum is of the faded ones, though the chief couplings are given whole.", "Cooled in UppASD, the model ends in a spiral with a period of about 13 Å, 4.4 meV per spin below this order. That gain is 15.4% of the cooled state's energy. In that state the Re–Re pairs at 5.82 Å that are parallel in this order have a mean cosine of +0.17, and the Re–Re pairs at 8.23 Å that are parallel in this order have a mean cosine of −0.65.", "In a classical Monte Carlo (UppASD) the cooled state orders at 82 K, against 221 K in mean field. Since that state isn't the collinear order that was calculated, neither of its temperatures is given as a value. Couplings from small turns may not hold so far from the calculated order, so they suggest only that turning some spins would lower it.", "The response is on a k-mesh of 729 points, with a smearing of 0.1 eV.", "A metal's distant couplings converge slowly. In our test on 142 metals of up to 16 atoms, by the force theorem, a k-mesh 1.5 times as fine, with the couplings faded out by 36 Å, changed the mean-field temperature by a median 1%. It changed those stiffnesses and magnon speeds that we would give as values by a median 3%, and one in ten by over 14%, and it reversed the order's stability against small turns in 9 of the metals.", "The remaining notes are on the crystal's structure and ground state.", "The magnetic order is undecided, since the lowest states are too close to rank with confidence.", "The Re ions lie on a symmetry axis and, by a rough count from the net moment, may have their d level partly filled. Uniform strains that split it led to no clearly lower state, but no run started from a Jahn–Teller distortion that alternates from ion to ion. So r²SCAN could have missed a gap that needs such a distortion, or an order of the orbitals or charges.", "Spin–orbit coupling takes the ground state's density of states at the Fermi level from 0.33 to 0.21 per eV per atom."]}, "run_times": {"this_property": ["Our DFT code, r²SCAN single point with exchange couplings (10 atoms, 9×9×9 k-mesh, spin-polarised): 3.5 min on 4 vCPUs (Intel Xeon).", "UppASD, classical Heisenberg Monte Carlo temperature scan with the model's ground state (1 spin and 214 couplings per cell, supercells of some thousands of spins): 6.5 min on 2 vCPUs (AMD EPYC).", "Together these used 27 vCPU-minutes."]}}